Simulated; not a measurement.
{"formula": "LaCuAgIn", "space_group": "F-43m", "property": "Bader charges", "method": {"name": "r²SCAN, with Bader's analysis of the density", "program": "our DFT code", "known_error": "In our tests on over 100 crystals, our DFT code's and VASP's mean charges of an element differed by 0.01 e in the median, and by about 0.3 e at most, in perchlorates, where our DFT code's match a calculation with all the electrons."}, "notes": ["A Bader charge is not an oxidation state: in a salt it's usually smaller, and in an alloy it also counts how the atoms share the space.", "Our own script averages the atoms' charges, and gives any maximum of the density on a bond between two like atoms of a non-metal or metalloid to those atoms.", "Electrons between the atoms, as in an electride, count as an atom's unless the density has a maximum there."], "structure": {"cell": {"a": 7.042}, "sites": [["La", "4a", 0, 0, 0], ["Cu", "4c", 0.25, 0.25, 0.25], ["Ag", "4d", 0.75, 0.75, 0.75], ["In", "4b", 0.5, 0.5, 0.5]], "relaxed_in": "r²SCAN", "starting_structure": "a calculated one from the Open Quantum Materials Database"}, "values": {"mean_charges_e": {"La": 1.39, "Cu": -0.55, "Ag": -0.66, "In": -0.19}, "mean_basin_volumes_Å3": {"La": 21.5, "Cu": 19.3, "Ag": 22.4, "In": 24.1}}, "ground_state": {"method": "r²SCAN", "program": "our DFT code", "energy_above_hull_meV_per_atom": 85, "magnetic_order": "none"}, "run_times": {"this_property": ["Our DFT code, r²SCAN single point with Bader charges (4 atoms, 14×14×14 k-mesh): 18 s on 4 vCPUs (AMD EPYC)."]}}